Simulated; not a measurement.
{"material": "ZrPd₃ on ZnO(0001)", "family": "contacts to zinc oxide and gallium oxide", "design": {"semiconductor": "ZnO", "face": "(0001)", "contact": "ZrPd3"}, "name": "ZrPd₃ on ZnO(0001)", "semiconductor": "ZnO", "semiconductor_face": "(0001)", "contact": "ZrPd3", "contact_structure": "relaxed from COD 1523504", "contact_space_group": "P6_3/mmc", "spin": "none, so any magnetic order is left out", "terminating_element": null, "segregated_element": null, "method": "Periodic cells of alternating semiconductor and contact, each with two interfaces and its own orientation of the contact, which takes the strain. The learned potential PET-MAD chose each cell's endings and arrangement. Our DFT code then relaxed all but the semiconductor's middle in r²SCAN (PAW, 480 eV). A barrier joins r²SCAN's Fermi level to the bulk's HSE06 band edges through the electrostatic potential in that middle, with spin–orbit coupling in the valence edge. It is the named face's, and the interface energy is the mean of that face's and the opposite one's. The interface energy is against the bulk semiconductor and the strained contact, whose strain energy is the learned potential's, at the chemical potentials given, which are in the middle of any range that is left free, and against the pure element for any added atoms. That with no reservoir has each cell at the potentials that favour it least, of those that the two crystals allow. A relaxation has settled once its forces are under 0.12 eV/Å and the next step promises under 0.03 eV, or once they are under 0.35 eV/Å and two steps have gained under 0.03 eV.", "check_against_measurements": {"summary": "This method failed its comparison with measurements on such contacts. Against published electron barriers of 28 contacts on ZnO and β-Ga₂O₃, it was 0.57 eV off (root mean square), and 0.28 eV too low on average. The difference between two contacts was 0.75 eV off, which is worse than the 0.25 eV of predicting none, as it makes barriers vary with the metal far more than measured ones do. Compounds and interface energies are unchecked. That comparison came before the search was made to favour stoichiometric faces, and a rerun of most of its cases was still worse than predicting none. The calculated gaps of ZnO and β-Ga₂O₃ are only 2.50 and 4.19 eV, against a measured 3.35 (as quoted in Allen's thesis, University of Canterbury, 2008) and 4.88 (as quoted by Mock et al., Physical Review B 96, 245205, 2017), so hole barriers are probably too low. So these values are this method's, and aren't known to be a real contact's.", "properties": {}}, "notes": ["with one cell, the barrier is that of the arrangement found, and another search could give a different one", "on this polar face the barrier is rough, as the potential's slope in the semiconductor's middle is followed in a straight line to the face", "every interface is clean and at 0 K; the search lets the outer 3 to 4 Å of each crystal mix, which for a reactive metal can take up most or all of the contact, as that may be only 11 Å thick", "the search is short and can miss the lowest arrangement, and the barriers have no image lowering or band bending", "the k-mesh is shifted to leave out the zone's centre, so states at a band's very edge aren't sampled; a negative barrier means that the Fermi level lies in the band, and its size is rough", "VASP supplied the band edges' small steps from the k-mesh to the true extrema, and the spin–orbit shift", "in choosing the cells, any more or less O than a stoichiometric face has was priced at whichever end of the semiconductor's range of chemical potentials favours it least", "the search could add or remove outer atoms, so the element that meets the contact needn't be the one that usually ends this face"], "caution": "Some of these results are doubtful; see the notes after them.", "electron_barrier_eV": -1.09, "hole_barrier_eV": 3.58, "hse06_band_gap_eV": 2.5, "interface_energy_J_per_m2": 0.6, "interface_energy_with_no_reservoir_J_per_m2": 1.59, "values_are": "means over the cells", "cells_without_a_result": 0, "barrier_standard_error_eV": 0.27, "barrier_standard_error_is": "from the 0.27 eV by which such a contact's cells usually scatter", "chemical_potentials_against_the_elements_eV": {"Zn": -1.64, "O": -1.64, "Zr": -1.72, "Pd": -0.57}, "cells": [{"contact_face": "(0001)", "contact_strains_percent": [-0.6, -0.6], "area_angstrom2": 27.3, "formula": "O27Pd21Zn26Zr8", "electron_barrier_eV": -1.09, "hole_barrier_eV": 3.58, "interface_energy_J_per_m2": 0.6, "rough_electron_barrier_at_the_opposite_face_eV": 0.03, "depth_of_the_deepest_atom_whose_bonding_differs_from_the_bulks_angstrom": 5.4, "k_mesh": [6, 6, 1], "largest_force_eV_per_angstrom": 0.097, "relaxation_settled": true, "thickest_mixed_layer_angstrom": 0.6, "contact_atoms": 29, "contact_atoms_over_3.6_angstrom_from_the_semiconductors": 20, "structure_from_the_learned_potential": {"lattice_angstrom": [[0.0, 5.61, 0.0], [-4.858, -2.805, 0.0], [-0.449, -1.384, 41.212]], "species": ["Pd", "Zr", "Pd", "Pd", "Pd", "Pd", "Pd", "Zr", "O", "Zr", "O", "O", "O", "Zn", "Zn", "Zn", "O", "O", "O", "Zn", "Zn", "Zn", "O", "O", "O", "Zn", "Zn", "Zn", "O", "O", "O", "Zn", "Zn", "Zn", "O", "O", "O", "Zn", "Zn", "Zn", "O", "O", "O", "Zn", "Zn", "Zn", "O", "O", "O", "Zn", "Zn", "Zn", "Zn", "O", "Zn", "O", "Zn", "O", "O", "O", "Zn", "Zn", "Zr", "Pd", "Pd", "Pd", "Pd", "Pd", "Pd", "Zr", "Pd", "Pd", "Zr", "Pd", "Pd", "Pd", "Pd", "Zr", "Zr", "Pd", "Pd", "Pd"], "cartesian_positions_angstrom": [[-0.584, 2.312, -17.091], [-2.999, 3.692, -17.077], [-3.009, 0.88, -17.049], [-0.54, 5.09, -17.011], [-4.692, -1.844, -14.835], [-2.277, 2.366, -14.818], [-2.187, -0.454, -14.791], [-4.832, 1.407, -13.348], [-4.756, -0.521, -13.099], [-3.132, -1.472, -12.356], [-3.577, 2.259, -11.891], [-1.204, 4.25, -11.723], [-3.488, -0.424, -10.609], [-2.833, 1.54, -10.222], [-1.42, -0.453, -10.026], [-0.318, 1.745, -9.94], [-3.264, 1.865, -8.305], [-1.588, 4.652, -8.166], [-0.008, 1.882, -8.008], [-3.226, 0.011, -7.52], [-1.679, 2.798, -7.5], [-4.817, 2.777, -7.482], [-3.229, 0.008, -5.555], [0.007, -0.008, -5.532], [-1.636, 2.808, -5.545], [0.0, 1.876, -4.917], [-1.622, 4.675, -4.899], [-3.238, 1.862, -4.886], [0.0, 1.87, -2.929], [-1.619, 4.675, -2.929], [-3.239, 1.87, -2.929], [-3.239, 0.0, -2.296], [0.0, 0.0, -2.296], [-1.619, 2.805, -2.296], [-3.239, 0.0, -0.316], [0.0, 0.0, -0.316], [-1.619, 2.805, -0.316], [0.0, 1.87, 0.316], [-1.619, 4.675, 0.316], [-3.239, 1.87, 0.316], [0.0, 1.87, 2.296], [-1.619, 4.675, 2.296], [-3.239, 1.87, 2.296], [-3.239, 0.0, 2.929], [0.0, 0.0, 2.929], [-1.619, 2.805, 2.929], [-3.241, 0.004, 4.942], [-0.004, 0.014, 4.95], [-1.624, 2.798, 4.932], [-0.006, 1.886, 5.58], [-1.627, 4.663, 5.545], [-3.245, 1.873, 5.356], [-1.494, 2.903, 8.422], [-1.596, 4.641, 7.489], [-0.056, 5.653, 8.13], [0.023, 1.914, 7.535], [-3.169, -0.06, 8.273], [-3.201, 1.896, 8.376], [-0.511, 0.18, 10.07], [-3.056, -1.014, 10.023], [-0.16, 2.213, 10.546], [-3.393, 2.343, 10.5], [-1.728, -0.596, 11.457], [-1.771, 2.263, 12.494], [-4.164, 0.848, 12.525], [-4.176, -1.982, 12.7], [-1.019, 3.743, 14.764], [-1.03, 0.925, 14.829], [-3.429, -0.468, 14.845], [-3.424, 2.3, 14.945], [-2.61, 0.886, 17.2], [-2.611, 3.754, 17.182], [-0.207, 2.33, 17.042], [-0.237, 5.126, 17.177], [-1.007, 3.724, 19.495], [-3.439, -0.482, 19.501], [-1.01, 0.922, 19.503], [-3.441, 2.326, 19.508], [-1.823, -0.496, 21.939], [-4.261, 0.897, 21.815], [-1.786, 2.335, 21.819], [-4.269, -1.854, 21.811]]}, "structure_relaxed_in_r2scan": {"lattice_angstrom": [[0.0, 5.61, 0.0], [-4.858, -2.805, 0.0], [-0.435, -1.384, 41.15]], "species": ["Pd", "Zr", "Pd", "Pd", "Pd", "Pd", "Pd", "Zr", "O", "Zr", "O", "O", "O", "Zn", "Zn", "Zn", "O", "O", "O", "Zn", "Zn", "Zn", "O", "O", "O", "Zn", "Zn", "Zn", "O", "O", "O", "Zn", "Zn", "Zn", "O", "O", "O", "Zn", "Zn", "Zn", "O", "O", "O", "Zn", "Zn", "Zn", "O", "O", "O", "Zn", "Zn", "Zn", "Zn", "O", "Zn", "O", "Zn", "O", "O", "O", "Zn", "Zn", "Zr", "Pd", "Pd", "Pd", "Pd", "Pd", "Pd", "Zr", "Pd", "Pd", "Zr", "Pd", "Pd", "Pd", "Pd", "Zr", "Zr", "Pd", "Pd", "Pd"], "cartesian_positions_angstrom": [[-0.602, 2.315, -17.07], [-3.009, 3.69, -17.051], [-3.026, 0.864, -17.023], [-0.546, 5.092, -16.994], [-4.712, -1.82, -14.798], [-2.304, 2.338, -14.781], [-2.18, -0.472, -14.764], [-4.836, 1.371, -13.386], [-4.788, -0.544, -13.023], [-3.126, -1.489, -12.375], [-3.574, 2.246, -11.901], [-1.191, 4.279, -11.73], [-3.463, -0.414, -10.58], [-2.866, 1.524, -10.241], [-1.438, -0.46, -10.038], [-0.324, 1.779, -9.975], [-3.255, 1.872, -8.297], [-1.575, 4.661, -8.165], [0.003, 1.89, -8.013], [-3.216, 0.017, -7.534], [-1.666, 2.798, -7.513], [-4.813, 2.795, -7.492], [-3.223, 0.011, -5.559], [0.012, -0.005, -5.534], [-1.632, 2.811, -5.546], [0.005, 1.881, -4.919], [-1.616, 4.679, -4.9], [-3.233, 1.866, -4.887], [0.0, 1.87, -2.929], [-1.619, 4.675, -2.929], [-3.239, 1.87, -2.929], [-3.239, 0.0, -2.296], [0.0, 0.0, -2.296], [-1.619, 2.805, -2.296], [-3.239, 0.0, -0.316], [0.0, 0.0, -0.316], [-1.619, 2.805, -0.316], [0.0, 1.87, 0.316], [-1.619, 4.675, 0.316], [-3.239, 1.87, 0.316], [0.0, 1.87, 2.296], [-1.619, 4.675, 2.296], [-3.239, 1.87, 2.296], [-3.239, 0.0, 2.929], [0.0, 0.0, 2.929], [-1.619, 2.805, 2.929], [-3.239, 0.006, 4.937], [0.001, 0.013, 4.944], [-1.62, 2.797, 4.928], [-0.002, 1.888, 5.595], [-1.623, 4.665, 5.555], [-3.241, 1.874, 5.352], [-1.49, 2.897, 8.412], [-1.589, 4.642, 7.496], [-0.049, 5.653, 8.156], [0.032, 1.915, 7.548], [-3.16, -0.062, 8.295], [-3.189, 1.898, 8.411], [-0.513, 0.172, 10.082], [-3.049, -1.011, 10.039], [-0.165, 2.202, 10.58], [-3.397, 2.334, 10.548], [-1.737, -0.577, 11.494], [-1.782, 2.28, 12.512], [-4.186, 0.862, 12.539], [-4.185, -1.962, 12.708], [-1.02, 3.745, 14.781], [-1.031, 0.917, 14.841], [-3.427, -0.472, 14.858], [-3.421, 2.286, 14.908], [-2.606, 0.886, 17.188], [-2.608, 3.741, 17.172], [-0.198, 2.324, 17.078], [-0.227, 5.122, 17.168], [-1.008, 3.722, 19.479], [-3.441, -0.486, 19.48], [-1.01, 0.917, 19.484], [-3.439, 2.324, 19.496], [-1.82, -0.496, 21.894], [-4.258, 0.896, 21.792], [-1.791, 2.33, 21.792], [-4.269, -1.859, 21.787]]}}], "notes_on_the_results": {"notes": ["at electron barriers under 0.37 eV the Fermi level is inside r²SCAN's own conduction band, whose electrons may hold the barrier up", "the search could add or remove atoms at the chemical potentials given, as if from a reservoir, and the interface energy includes what that gained; had the two crystals been their only source, with pure elements left over, the same cells would give 1.59 J/m², or less if those elements reacted in turn"]}, "run_times": ["structure search with the learned potential PET-MAD (82 atoms): 478 s on 16 vCPUs (AMD EPYC).", "r²SCAN relaxation in our DFT code (82 atoms): 91 s on 16 vCPUs (AMD EPYC).", "r²SCAN single point in our DFT code (82 atoms): 204 s on 16 vCPUs (AMD EPYC)."]}